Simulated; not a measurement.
{"formula": "Ba2AgZn2", "space_group": "C2/m", "property": "electric field gradients and quadrupole couplings", "method": {"name": "r²SCAN", "program": "dft", "known_error": "In our tests on 74 crystals, 83 quadrupole couplings of various elements lay typically 10% from the measured ones, and within 25% four times in five, though small ones can be far off."}, "notes": ["The gradients are for atoms at rest. Vzz is the tensor's principal value of largest size. A coupling is the size of eQVzz/h, for the isotope's tabulated quadrupole moment Q (Stone, IAEA, INDC(NDS)-0833, 2021). A site's number counts its element's sites in the structure's order."], "caution": "Some of these results are doubtful; see the notes after them.", "values": {"sites": {"Ba1": {"Vzz_1e21_V_per_m2": 4.21, "asymmetry": 0.64, "isotope": "137Ba", "quadrupole_coupling_size_MHz": 24.0, "highest_NQR_line_MHz": 12.8}, "Ba2": {"Vzz_1e21_V_per_m2": -4.54, "asymmetry": 0.49, "isotope": "137Ba", "quadrupole_coupling_size_MHz": 25.9, "highest_NQR_line_MHz": 13.5}, "Ag": {"Vzz_1e21_V_per_m2": 10.0, "asymmetry": 0.14}, "Zn1": {"Vzz_1e21_V_per_m2": 5.56, "asymmetry": 0.06, "Vzz_axis": "at 88° to its shortest bond (to Zn)", "isotope": "67Zn", "quadrupole_coupling_size_MHz": 16.4, "highest_NQR_line_MHz": 4.92}, "Zn2": {"Vzz_1e21_V_per_m2": -4.35, "asymmetry": 0.45, "Vzz_axis": "at 32° to its shortest bond (to Zn)", "isotope": "67Zn", "quadrupole_coupling_size_MHz": 12.8, "highest_NQR_line_MHz": 3.71}}}, "structure": {"cell": {"a": 12.012, "b": 4.77, "c": 12.256, "beta": 115.71}, "sites": [["Ba", "4i", 0.0984, 0, 0.3897], ["Ba", "4i", 0.298, 0, 0.8567], ["Ag", "4i", 0.4277, 0, 0.1775], ["Zn", "4i", 0.0398, 0, 0.9176], ["Zn", "4i", 0.3985, 0, 0.3893]], "relaxed_in": "r²SCAN", "starting_structure": "a calculated one from the Alexandria database"}, "ground_state": {"method": "r²SCAN", "program": "dft", "energy_above_hull_meV_per_atom": 35, "magnetic_order": "none"}, "notes_on_the_results": {"notes": ["At Ba1, Ba2 and Ag, a coarser mesh of k-points may change the gradient by up to a quarter, or by 0.04 × 10²¹ V/m² where it is small."]}, "run_times": {"this_property": ["r²SCAN single point with electric field gradients, 2 runs (10 atoms): 27 s (675 k-points) and 50 s (1,512 k-points) on 16 vCPUs (AMD EPYC)."]}}